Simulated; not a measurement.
{"formula": "Rb2Li2ZrSe4", "space_group": "C2/m", "property": "electric field gradients and quadrupole couplings", "method": {"name": "r²SCAN+rVV10", "program": "dft", "known_error": "In our tests on 74 crystals, 83 quadrupole couplings of various elements lay typically 10% from the measured ones, and within 25% four times in five, though small ones can be far off."}, "notes": ["The gradients are for atoms at rest. Vzz is the tensor's principal value of largest size. A coupling is the size of eQVzz/h, for the isotope's tabulated quadrupole moment Q (Stone, IAEA, INDC(NDS)-0833, 2021). A site's number counts its element's sites in the structure's order.", "The remaining notes are on the crystal's structure and ground state.", "The gap in r²SCAN+rVV10 is typically 20 to 30% too narrow, by our tests."], "values": {"sites": {"Rb": {"Vzz_1e21_V_per_m2": -3.2, "asymmetry": 0.19, "isotope": "87Rb", "quadrupole_coupling_size_MHz": 10.3, "highest_NQR_line_MHz": 5.19}, "Li": {"Vzz_1e21_V_per_m2": -0.033, "asymmetry": 0.52, "Vzz_axis": "along b", "isotope": "7Li", "quadrupole_coupling_size_MHz": 0.032, "highest_NQR_line_MHz": 0.016}, "Zr": {"Vzz_1e21_V_per_m2": -4.38, "asymmetry": 0.37, "isotope": "91Zr", "quadrupole_coupling_size_MHz": 18.7, "highest_NQR_line_MHz": 5.46}, "Se1": {"Vzz_1e21_V_per_m2": -5.19, "asymmetry": 0.72}, "Se2": {"Vzz_1e21_V_per_m2": -7.61, "asymmetry": 0.68}}}, "structure": {"cell": {"a": 15.093, "b": 4.073, "c": 7.863, "beta": 109.34}, "sites": [["Rb", "4i", 0.1373, 0, 0.5618], ["Li", "4i", 0.3198, 0, 0.0169], ["Zr", "2a", 0, 0, 0], ["Se", "4i", 0.1883, 0, 0.1658], ["Se", "4i", 0.4853, 0, 0.2248]], "relaxed_in": "r²SCAN+rVV10", "starting_structure": "a calculated one from the Alexandria database"}, "ground_state": {"method": "r²SCAN+rVV10", "program": "dft", "energy_above_hull_meV_per_atom": 0, "magnetic_order": "none"}, "run_times": {"this_property": ["r²SCAN+rVV10 single point with electric field gradients (9 atoms, 200 k-points): 11 s on 16 vCPUs (Intel Xeon)."]}}